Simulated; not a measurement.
{"formula": "BiZn2SbO6", "space_group": "R3", "property": "surface energy and band edges", "of": {"face": "(0 1 -1 5)", "terminations": ["ZnO (out of ZnO2), with half a plane of O at 0.88 Å and O at 1.63 Å beneath it as cut", "half a plane of O, with BiZn at 0.63 Å, O (out of ZnO2) at 0.82 Å and O at 1.64 Å beneath it as cut"]}, "method": {"name": "r²SCAN on a slab", "program": "dft"}, "notes": ["The cut isn't flat, but goes round some atoms.", "The cut breaks 10.0 Bi–O (2.23 to 2.57 Å) and 6.0 Zn–O (1.91 to 2.24 Å) bonds per nm², for the two new faces together.", "The slab's two sides differ, so its energy and stress are their means, and any pair of numbers is in the order of the terminations.", "The slab is bare and stoichiometric. A learned potential (PET-OMat) chose its cut.", "The values leave out spin–orbit coupling.", "The remaining notes are on the crystal's structure and ground state.", "With spin–orbit coupling a gap in r²SCAN is usually too narrow, so it needn't be nearer the real one than the gap without."], "caution": "Some of these results are doubtful; see the notes after them.", "structure": {"cell": {"a": 5.329, "c": 16.085}, "sites": [["Bi", "3a", 0, 0, 0], ["Zn", "3a", 0, 0, 0.2034], ["Zn", "3a", 0, 0, 0.79], ["Sb", "3a", 0, 0, 0.5177], ["O", "9b", 0.0012, 0.6907, 0.5876], ["O", "9b", 0.0294, 0.3424, 0.1171]], "relaxed_in": "r²SCAN", "starting_structure": "a calculated one from the Alexandria database", "slab": {"atoms": 60, "thickness_A": 15.8, "surface_cell": {"a": 5.33, "b": 9.75, "gamma": 74.1}}}, "values": {"mean_surface_energy_J_per_m2": null, "ionisation_energy_eV": null, "electron_affinity_eV": null}, "ground_state": {"method": "r²SCAN", "program": "dft", "energy_above_hull_meV_per_atom": 60, "magnetic_order": "none"}, "notes_on_the_results": {"notes": ["As cut, the slab has an electric field inside, from a polar cut or from charge that passes between its sides, and it wasn't relaxed. Another termination of this face needn't have one. Such a field tilts a slab's levels, and makes its energy depend on its thickness. So its figures are unreliable, and none is given as a value.", "The remaining notes are on the crystal's structure and ground state.", "Without spin–orbit coupling, a wide gap in r²SCAN of an oxide of Bi is typically within about 10% of the measured edge of absorption."], "on_the_method": {"known_error": "None applies, since it gives no value."}}, "run_times": {"this_property": ["The learned potential PET-OMat, first guess at the structure, which DFT may not use (10 atoms): 11 s on 4 vCPUs (Intel Xeon).", "The learned potential PET-OMat, screening and relaxations of candidate slabs, 6 runs (at most 128 atoms): from 1.8 min (1 face) to 12 min (13 faces) on 16 vCPUs, summing to 25 min.", "r²SCAN single point, 23 runs: from 8 s (20 atoms, 72 k-points) to 5.4 min (120 atoms, 42 k-points, cell with vacuum) on 16 vCPUs, summing to 34 min.", "r²SCAN single point, 6 runs: from 13 s (10 atoms, 120 k-points) to 62 s (40 atoms, 4 k-points, cell with vacuum) on 4 vCPUs, summing to 3.0 min.", "r²SCAN relaxation in a fixed cell, 2 runs (6 k-points, cell with vacuum): 18 s (40 atoms, 7 steps) and 35 s (60 atoms, 9 steps) on 16 vCPUs (AMD EPYC).", "r²SCAN single point with band energies (60 atoms, 12 k-points, bands at 20 k-points, cell with vacuum): 53 s on 16 vCPUs (AMD EPYC).", "r²SCAN single point with band energies, 2 runs (10 atoms, bands at 1 k-point): 5 s (4×4×4 k-mesh) and 12 s (81 k-points) on 4 vCPUs.", "HSE06 single point with band energies (10 atoms, 81 k-points, bands at 4 k-points): 24 s on 16 vCPUs (AMD EPYC).", "HSE06 single point (40 atoms, 4 k-points, cell with vacuum): 41 s on 16 vCPUs (AMD EPYC).", "Together these used 17 vCPU-hours.", "These runs were for 7 cuts of its faces together."]}}